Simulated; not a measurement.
{"formula": "Sr2Pd2Sn3", "space_group": "C2/m", "property": "optical response and colour of a metal", "method": {"name": "r²SCAN", "program": "dft", "known_error": "In our tests on 21 metals, its reflectance near 633 nm missed the measured one by 4 percentage points in the median, but by 19 to 28 in copper, TiN and AuAl₂, and in an earlier test by 38 in VN."}, "notes": ["The spectrum is that of independent particles, without local fields or spin–orbit coupling. The free electrons' damping isn't calculated, but taken as 0.1 eV. The transitions between bands are smeared by 0.1 eV, and their lifetimes, which would smooth peaks and dips, are left out.", "A reflectance is a flat surface's at normal incidence, and the colour is that of its mirror reflection in daylight. They and ε are means over polarisations. The film is free-standing and has that mean ε, and the sunlight is AM1.5G. The sphere is far smaller than the wavelength, and a value for a range is a mean over photon energy.", "The lowest plasmon is taken as the first energy at which ε₁ rises through zero with an ε₂ under 2, or under 5 if that zero is sharp. The strongest peak of energy loss can lie far higher. Over 8 eV ε₁ often grazes zero, so the plasmon can be many eV wide, and another zero could have counted. Its energy hasn't been tested against measurement."], "values": {"unscreened_plasma_energy_of_free_electrons_eV": 3.86, "least_unscreened_plasma_energy_over_polarisations_eV": 3.67, "polarisation_of_plasmon_and_onset": "in the direction in which the crystal conducts best", "lowest_plasmon_eV": 11.9, "interband_onset_eV": null, "reflectance_percent": {"450 nm": 49, "550 nm": 53, "633 nm": 52, "650 nm": 53}, "permittivity_at_633_nm": {"ε1": -2.0, "ε2": 16}, "interband_ε2": {"0.5 eV": 58, "0.75 eV": 41, "1 eV": 24, "1.25 eV": 24, "1.5 eV": 20, "2 eV": 16, "3 eV": 8.9, "5 eV": 6.5}, "plasmonic_quality_−ε1/ε2_at_633_nm": 0.12, "colour_CIELAB": {"L*": 78, "a*": -3, "b*": 3, "C*": 4}, "sunlight_absorbed_by_an_opaque_piece_percent": 43, "daylight_through_a_10_nm_film_percent": 28, "width_of_hyperbolic_range_eV": 0.0, "absorption_of_a_small_sphere_in_water_um2_per_um3": {"400 to 700 nm": 21, "700 to 1350 nm": 6.8}, "mean_interband_ε2_from_800_to_2500_nm": 31}, "structure": {"cell": {"a": 11.539, "b": 4.46, "c": 7.789, "beta": 117.77}, "sites": [["Sr", "4i", 0.3574, 0, 0.2192], ["Pd", "4i", 0.3691, 0, 0.7793], ["Sn", "2a", 0, 0, 0], ["Sn", "4i", 0.1336, 0, 0.4478]], "relaxed_in": "r²SCAN", "starting_structure": "a calculated one from the Alexandria database"}, "ground_state": {"method": "r²SCAN", "program": "dft", "energy_above_hull_meV_per_atom": 90, "magnetic_order": "none"}, "notes_on_the_results": {"notes": ["The free electrons' plasma energy is 3.86 eV (4.1 at 54° from a, 3.8 along b and 3.7 at 26° from c). The plasmon is given for light polarised in the direction in which the crystal conducts best. With the transitions between bands, the lowest plasmon lies at 11.90 eV, where that polarisation's ε₁ rises through zero and ε₂, with the free electrons' part, is 0.70.", "For light polarised in the direction in which the crystal conducts best, the ε₂ of the transitions between bands is already over 1 at 0.3 eV, the lowest energy that is looked at, so no onset is given. A clear window, in which it stays under 1 just above the plasmon, is looked for only where the plasmon lies under 5 eV.", "At 633 nm, by axis, ε is −4.4 + 16i at 53° from c, −2.6 + 18i along b and 1.2 + 13i at 25° from a. Depending on the polarisation, the reflectance runs from 46 to 56%, a contrast of 10 points.", "The absorption of a small sphere of it in water has no strong, clear peak between 0.5 and 5 eV, but rises to 77 μm² per μm³ by 5 eV. The sphere's plasmon needs ε₁ near −3.5 and a small ε₂.", "From 3.07 eV to 4.59 eV, ε₁ is negative for one polarisation and positive for another, and that is the widest of several such stretches. But to count as hyperbolic it has to be larger in size than ε₂ in both, and no such range is 0.05 eV wide. Within that stretch it comes nearest at 3.88 eV, where ε is −2.4 + 6.4i at 56° from a and 1.9 + 7.3i at 28° from c."]}, "run_times": {"this_property": ["r²SCAN single point with independent-particle optics (7 atoms, 360 k-points, 180-point k-mesh for the optics, 120 bands, k·p interpolation between the k-points): 67 s on 4 vCPUs (AMD EPYC)."]}}